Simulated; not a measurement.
{"formula": "La2Ni2SbAs", "space_group": "P-6m2", "property": "band gap", "method": {"name": "HSE06, without phonons or spin–orbit coupling, but for the values that name the coupling", "program": "dft", "known_error": "In our tests HSE06 closed several narrow gaps, of up to 0.3 eV, and an optical one of 0.75 eV. A zero can also be false where the real crystal has a lower symmetry."}, "structure": {"cell": {"a": 4.272, "c": 8.443}, "sites": [["La", "2g", 0, 0, 0.2369], ["Ni", "1c", "1/3", "2/3", 0], ["Ni", "1f", "2/3", "1/3", 0.5], ["Sb", "1d", "1/3", "2/3", 0.5], ["As", "1e", "2/3", "1/3", 0]], "relaxed_in": "r²SCAN", "starting_structure": "a calculated one from the Open Quantum Materials Database"}, "values": {"band_gap_eV": 0.0, "band_gap_with_spin_orbit_eV": 0.0}, "ground_state": {"method": "r²SCAN", "program": "dft", "energy_above_hull_meV_per_atom": 71, "band_gap_eV": 0.0, "band_gap_with_spin_orbit_eV": 0.0, "magnetic_order": "none"}, "notes_on_the_results": {"notes": ["When HSE06 is made self-consistent with spin–orbit coupling, there is still no gap."]}, "run_times": {"this_property": ["HSE06 single point with band energies (6 atoms, 196 k-points, bands at 2 k-points): 30 s on 16 vCPUs (AMD EPYC).", "r²SCAN+SOC single point with band energies (6 atoms, 256 k-points, with a search for the band edges over many further k-points): 16 s on 16 vCPUs (AMD EPYC).", "HSE06+SOC single point with band energies (6 atoms, 196 k-points, bands at 1 k-point): 4.3 min on 16 vCPUs (AMD EPYC).", "Together these used 82 vCPU-minutes."]}}